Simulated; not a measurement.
{"formula": "La2S3", "space_group": "Pnma", "property": "relaxed structure and ground state", "method": {"name": "revPBE+D3", "program": "dft", "in_general": "The crystal is relaxed with density functional theory in a plane-wave PAW code, using revPBE+D3, with spin. That is revPBE, a GGA functional, with the D3(BJ) correction for dispersion forces. DFT starts from a learned potential's guess (PET-MAD or PET-OMat) where that lies near the starting structure, and from the starting structure too where the guess goes far. A few collinear magnetic orders are tried wherever a moment survives, and the relaxation keeps the starting symmetry unless such an order lowers it. All this is at 0 K, for perfectly ordered crystals, without zero-point energy, spin–orbit coupling or a Hubbard U."}, "values": {"volume_Å3_per_atom": 24.06, "density_g_per_cm3": 5.16, "formation_energy_eV_per_atom": -2.337, "band_gap_eV": 0.98, "least_direct_gap_eV": 0.98, "magnetic_order": "none"}, "structure": {"cell": {"a": 7.482, "b": 4.115, "c": 15.63}, "sites": [["La", "4c", 0.1419, 0.25, 0.2042], ["La", "4c", 0.2654, 0.25, 0.9555], ["S", "4c", 0.0078, 0.25, 0.3895], ["S", "4c", 0.147, 0.25, 0.7794], ["S", "4c", 0.371, 0.25, 0.5668]], "relaxed_in": "revPBE+D3", "starting_structure": "a measured one from the Crystallography Open Database", "before_relaxation": {"space_group": "Pnma", "cell": {"a": 7.66, "b": 4.22, "c": 15.95}, "sites": [["La", "4c", 0.146, 0.25, 0.204], ["La", "4c", 0.265, 0.25, 0.955], ["S", "4c", 0.009, 0.25, 0.391], ["S", "4c", 0.144, 0.25, 0.779], ["S", "4c", 0.371, 0.25, 0.566]]}}, "measured": ["Measured at an unlisted temperature: a = 7.660 Å, b = 4.220 Å and c = 15.950 Å (Materials Research Bulletin 4, 227, 1969; COD 1527122). The relaxed volume is 6.7% smaller. In the measured cell, the relaxed fractional coordinates put every atom within 0.04 Å of its measured place."], "notes_on_the_results": {"notes": ["Relaxed La₂S₃: space group Pnma, 20 atoms in the primitive cell, 24.06 Å³ per atom, 5.16 g/cm³", "Neighbours: La1 has 8 S at 2.85 to 3.10 Å. La2 has 7 S at 2.86 to 3.03 Å. S1 has 5 La at 2.86 to 3.10 Å. S2 has 5 La (2 at 2.85, 1 at 2.89 and 2 at 3.00 Å). S3 has 5 La (2 at 2.88, 1 at 2.97 and 2 at 2.98 Å). The shortest La–La distance is 4.00 Å.", "Formation energy: −2.337 eV per atom, from double hcp La (space group P6_3/mmc) and orthorhombic S₈ (space group Fddd).", "Magnetism: no moments survive from a start with parallel spins.", "Band gap (revPBE+D3): 0.98 eV, direct, at Γ."]}, "run_times": {"this_calculation": ["revPBE+D3 single point, 3 runs (20 atoms): from 14 s (80 k-points) to 43 s (16 k-points, spin-polarised) on 4 vCPUs (AMD EPYC), summing to 74 s.", "revPBE+D3 relaxation (20 atoms, 16 k-points, 6 steps): 22 s on 4 vCPUs (AMD EPYC).", "revPBE+D3 relaxation (20 atoms, 40 k-points, 2 steps): 7 s on 16 vCPUs (AMD EPYC).", "revPBE+D3 single point with band energies (20 atoms, 60 k-points, bands at 86 k-points): 12 s on 16 vCPUs (AMD EPYC).", "revPBE+D3 single point with band energies (20 atoms, 60 k-points, bands at 4 k-points): 11 s on 4 vCPUs (AMD EPYC).", "s-dftd3, D3 dispersion energies at several volumes (20 atoms): 1 s on 4 vCPUs (AMD EPYC).", "Together these used 12 vCPU-minutes."]}}